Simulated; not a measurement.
{"formula": "K2SnCl6", "space_group": "P4/mnc", "property": "phonon spectrum", "method": {"name": "harmonic phonons by finite displacements in r²SCAN+rVV10", "program": "Our DFT code for the forces and phonopy 4.13 for the interpolation, with our own scripts for the force constants and sums", "known_error": "In our tests of r²SCAN, 11 of 136 crystals with a measured structure had an imaginary mode, and in 7 crystals whose lowest mode was at 20i to 73i cm⁻¹, VASP's lay within 9 cm⁻¹ of it."}, "notes": ["The force constants are from frozen waves at 6 distinct wavevectors, on a superlattice that is at least 13 Å across.", "The LO–TO splitting is from Born charges and ε∞ found by perturbation theory in our DFT code with r²SCAN.", "The optical frequencies at Γ are without the shift of the longitudinal modes.", "The zone's boundary is listed only where a wave doubles the cell.", "The dispersion's lines are in the reciprocal axes of the conventional cell, and run from Γ up to the wave that doubles the primitive cell. A point with * is interpolated, which is least sure for the lowest branches, and can make a real mode imaginary. At ζ = 0 the longitudinal modes have their shift for that direction.", "A negative frequency is an imaginary one.", "The values leave out spin–orbit coupling.", "The remaining notes are on the crystal's structure and ground state.", "The gap of a halide in r²SCAN+rVV10 is typically 25 to 35% too narrow, by our tests."], "caution": "Some of these results are doubtful; see the notes after them.", "structure": {"cell": {"a": 6.876, "c": 10.22}, "sites": [["K", "4d", 0, 0.5, 0.25], ["Sn", "2a", 0, 0, 0], ["Cl", "4e", 0, 0, 0.24], ["Cl", "8h", 0.2028, 0.2907, 0]], "relaxed_in": "r²SCAN+rVV10", "starting_structure": "a measured one from the Crystallography Open Database"}, "values": {"has_imaginary_modes": true, "most_imaginary_frequency_cm-1": -22, "most_imaginary_at": "Γ", "highest_frequency_cm-1": 339, "optical_frequencies_at_gamma_cm-1": [-22, -22, 41, 41, 41, 56, 56, 59, 59, 64, 66, 75, 80, 80, 93, 94, 94, 95, 95, 100, 115, 115, 118, 118, 123, 129, 137, 158, 158, 163, 163, 168, 168, 170, 172, 172, 172, 172, 175, 243, 246, 246, 277, 305, 308, 310, 314, 314, 314, 315, 315], "highest_longitudinal_frequency_at_gamma_cm-1": 338, "frequencies_at_zone_boundary_cm-1": {"Z": [24, 24, 24, 24, 42, 42, 45, 45, 45, 45, 61, 61, 64, 64, 64, 64, 77, 77, 96, 96, 96, 96, 116, 116, 116, 116, 121, 121, 131, 131, 165, 165, 165, 165, 167, 167, 167, 167, 172, 172, 185, 185, 246, 246, 258, 258, 310, 310, 314, 314, 314, 314, 323, 323], "R": [32, 32, 34, 34, 40, 40, 53, 53, 53, 53, 58, 58, 70, 70, 72, 72, 81, 81, 98, 98, 99, 99, 114, 114, 116, 116, 123, 123, 129, 129, 161, 161, 164, 164, 165, 165, 167, 167, 168, 168, 184, 184, 254, 254, 257, 257, 301, 301, 308, 308, 309, 309, 339, 339], "X": [33, 33, 34, 34, 50, 50, 51, 51, 53, 53, 64, 64, 64, 64, 64, 64, 88, 88, 94, 94, 99, 99, 113, 113, 116, 116, 124, 124, 130, 130, 161, 161, 164, 164, 165, 165, 166, 166, 174, 174, 179, 179, 253, 253, 257, 257, 307, 307, 307, 307, 309, 309, 334, 334], "M": [36, 36, 47, 47, 49, 49, 53, 53, 54, 54, 58, 58, 70, 70, 72, 72, 90, 90, 95, 95, 104, 104, 115, 115, 120, 120, 128, 128, 128, 128, 159, 159, 161, 161, 168, 168, 169, 169, 170, 170, 173, 173, 243, 243, 278, 278, 307, 307, 307, 307, 317, 317, 320, 320], "A": [42, 42, 42, 42, 48, 48, 54, 54, 55, 55, 65, 65, 65, 65, 72, 72, 96, 96, 96, 96, 103, 103, 109, 109, 124, 124, 124, 124, 128, 128, 159, 159, 162, 162, 162, 162, 171, 171, 174, 174, 174, 174, 251, 251, 264, 264, 307, 307, 313, 313, 319, 319, 319, 319]}, "dispersion_cm-1": {"(ζ, 0, 0)": {"ζ = 0": [-22, -22, 0, 0, 0, 41, 41, 44, 56, 56, 59, 64, 66, 69, 75, 80, 80, 93, 94, 95, 95, 100, 104, 115, 116, 118, 118, 123, 129, 137, 158, 158, 163, 166, 168, 170, 172, 172, 172, 172, 175, 186, 243, 246, 246, 277, 305, 308, 310, 314, 314, 315, 315, 338], "ζ = 1/4*": [10, 17, 18, 24, 38, 42, 43, 53, 53, 54, 64, 64, 65, 68, 68, 74, 80, 93, 93, 95, 97, 100, 107, 115, 116, 118, 120, 125, 126, 135, 159, 161, 162, 163, 167, 168, 170, 170, 173, 173, 175, 184, 245, 251, 252, 266, 306, 308, 309, 311, 312, 312, 324, 337], "ζ = 1/2": [33, 33, 34, 34, 50, 50, 51, 51, 53, 53, 64, 64, 64, 64, 64, 64, 88, 88, 94, 94, 99, 99, 113, 113, 116, 116, 124, 124, 130, 130, 161, 161, 164, 164, 165, 165, 166, 166, 174, 174, 179, 179, 253, 253, 257, 257, 307, 307, 307, 307, 309, 309, 334, 334]}, "(ζ, ζ, 0)": {"ζ = 0": [-22, -22, 0, 0, 0, 41, 41, 44, 56, 56, 59, 64, 66, 69, 75, 80, 80, 93, 94, 95, 95, 100, 104, 115, 116, 118, 118, 123, 129, 137, 158, 158, 163, 166, 168, 170, 172, 172, 172, 172, 175, 186, 243, 246, 246, 277, 305, 308, 310, 314, 314, 315, 315, 338], "ζ = 1/4*": [21, 30, 33, 33, 43, 49, 50, 53, 54, 57, 60, 63, 64, 65, 66, 70, 85, 92, 95, 96, 97, 103, 110, 115, 116, 119, 121, 126, 126, 133, 160, 162, 163, 164, 166, 167, 170, 171, 171, 172, 176, 179, 243, 252, 261, 264, 306, 307, 308, 310, 316, 317, 321, 330], "ζ = 1/2": [36, 36, 47, 47, 49, 49, 53, 53, 54, 54, 58, 58, 70, 70, 72, 72, 90, 90, 95, 95, 104, 104, 115, 115, 120, 120, 128, 128, 128, 128, 159, 159, 161, 161, 168, 168, 169, 169, 170, 170, 173, 173, 243, 243, 278, 278, 307, 307, 307, 307, 317, 317, 320, 320]}, "(0, 0, ζ)": {"ζ = 0": [-22, -22, 0, 0, 0, 41, 41, 41, 56, 56, 59, 59, 64, 66, 75, 80, 80, 93, 94, 94, 95, 95, 113, 115, 115, 118, 118, 123, 129, 137, 158, 158, 163, 163, 168, 168, 172, 172, 172, 172, 175, 193, 243, 246, 246, 277, 308, 310, 314, 314, 314, 315, 315, 330], "ζ = 1/4*": [-5, -5, 17, 17, 25, 40, 40, 43, 53, 53, 59, 59, 64, 68, 70, 75, 75, 88, 94, 94, 96, 96, 115, 115, 116, 117, 117, 126, 126, 135, 160, 160, 164, 164, 167, 167, 170, 170, 172, 172, 178, 191, 246, 246, 247, 270, 307, 313, 314, 314, 315, 315, 316, 328], "ζ = 1/2": [24, 24, 24, 24, 42, 42, 45, 45, 45, 45, 61, 61, 64, 64, 64, 64, 77, 77, 96, 96, 96, 96, 116, 116, 116, 116, 121, 121, 131, 131, 165, 165, 165, 165, 167, 167, 167, 167, 172, 172, 185, 185, 246, 246, 258, 258, 310, 310, 314, 314, 314, 314, 323, 323]}}, "density_of_states": {"bin_width_cm-1": 20, "percent_of_modes": [1, 7, 13, 10, 9, 9, 7, 1, 19, 2, 0, 0, 5, 2, 0, 11, 4], "percent_imaginary": 0.2}, "mean_frequency_cm-1": null, "zero_point_energy_meV_per_atom": null, "vibrational_entropy_J_per_K_mol_atoms": null, "isochoric_heat_capacity_J_per_K_mol_atoms": null}, "measured": ["Measured on K2SnCl6 (Fm-3m): highest zone-centre phonon 322 cm⁻¹ (powder, Raman spectroscopy)."], "ground_state": {"method": "r²SCAN+rVV10", "program": "our DFT code", "energy_above_hull_meV_per_atom": 0, "magnetic_order": "none"}, "notes_on_the_results": {"notes": ["There are imaginary modes at 1 of the 6 wavevectors that were calculated. The lowest calculated mode is 22i cm⁻¹ at Γ. It has 70% of its kinetic energy on Cl and 30% on K. Cl moves furthest. So the crystal would probably distort at 0 K, unless zero-point motion prevents it. Heat can make such a structure stable, which harmonic phonons can't show.", "The sums over the modes don't count as values, since they need every mode to be real. With every imaginary mode, which is 0.2% of all, taken as a real one of the same size, the sums over the zone give a mean frequency of 146 cm⁻¹, a zero-point energy of 27.2 meV per atom, and at 298 K an entropy of 39.9 and a heat capacity of 23.6 J/(K·mol of atoms). The lowest gap in the spectrum runs from 137 to 158 cm⁻¹."]}, "run_times": {"this_property": ["Our DFT code, r²SCAN+rVV10 single point (18 atoms, 32 k-points): 16 s on 4 vCPUs (AMD EPYC).", "Our DFT code, r²SCAN+rVV10 single point, 39 runs: from 7 s (18 atoms, 32 k-points) to 24 s (36 atoms, 16 k-points) on 16 vCPUs (AMD EPYC), summing to 11 min.", "Our DFT code, r²SCAN DFPT permittivity and Born charges with their ground state (18 atoms, 36 k-points, further k-points of its own for the field's response): 17 s on 16 vCPUs (AMD EPYC).", "phonopy, phonon spectrum and thermal properties from given force constants (18 atoms): 3 s on 4 vCPUs (AMD EPYC).", "phonopy, phonon density of states from given force constants (18 atoms): 3 s on 4 vCPUs (AMD EPYC).", "phonopy, phonon dispersion from given force constants (18 atoms): 2 s on 4 vCPUs (AMD EPYC).", "Together these used 3.1 vCPU-hours."]}}